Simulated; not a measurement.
{"formula": "Pd7InSi2", "space_group": "I4/mmm", "property": "plasma frequency and Fermi velocity", "method": {"name": "r²SCAN", "program": "The DFT code and BoltzTraP2 26.3.1", "known_error": "In our tests on 28 metals, its plasma frequencies missed the measured ones by 13% in the median and were mostly too high, most of all in the magnets Fe and FeSn, at 1.7 and 2.6 times the measured."}, "notes": ["BoltzTraP2 interpolated the bands from 335 irreducible k-points. The sums over the Fermi surface are at 300 K, without spin–orbit coupling. The plasma frequency is Drude's, unscreened. All electrons are taken to have one mean free path λ, which isn't calculated. Correlations that make electrons heavier are left out."], "values": {"plasma_frequency_eV": 4.79, "rms_fermi_velocity_1e5_m_per_s": 6.69, "resistivity_times_mean_free_path_1e-16_ohm_m2": 15.5, "lowest_plasma_frequency_eV": 4.62, "highest_plasma_frequency_eV": 5.12, "resistivity_times_mean_free_path_along_best_axis_1e-16_ohm_m2": 13.2, "resistivity_times_mean_free_path_along_worst_axis_1e-16_ohm_m2": 17.0}, "structure": {"cell": {"a": 3.981, "c": 19.609}, "sites": [["Pd", "2a", 0, 0, 0], ["Pd", "4d", 0, 0.5, 0.25], ["Pd", "8g", 0, 0.5, 0.1055], ["In", "2b", 0, 0, 0.5], ["Si", "4e", 0, 0, 0.1744]], "relaxed_in": "r²SCAN", "starting_structure": "a calculated one from the Alexandria database"}, "ground_state": {"method": "r²SCAN", "program": "dft", "energy_above_hull_meV_per_atom": 1, "magnetic_order": "none"}, "notes_on_the_results": {"notes": ["The plasma frequency is 4.62 eV in the ab plane and 5.12 along c, with a root mean square of 4.79. On their own k-mesh, these sums have 0.31 states per eV and atom at the Fermi level.", "The resistivity times λ is 17.0 × 10⁻¹⁶ Ω m² in the ab plane and 13.2 along c, with a harmonic mean of 15.5."]}, "run_times": {"this_property": ["r²SCAN single point with band energies (10 atoms, 288 k-points, bands at 60 k-points): 15 s on 4 vCPUs (AMD EPYC).", "r²SCAN single point with band energies, 4 runs (10 atoms, 288 k-points): from 7 s (bands at 157 k-points) to 19 s (bands at 320 k-points) on 16 vCPUs (AMD EPYC), summing to 55 s.", "BoltzTraP2, band interpolation and Boltzmann transport, 3 runs (10 atoms, 7 bands): from 10 s (335 irreducible k-points) to 13 s (157 irreducible k-points) on 4 vCPUs (AMD EPYC), summing to 34 s.", "Together these used 18 vCPU-minutes."]}}